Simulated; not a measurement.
{"series": "Core levels after adsorption of the compounds MMe3 on Mo(110), with half a layer of O in threefold hollows (2×1)", "what_changes": "the central atom M", "about": "These values are gathered from the members' own records, and the series may have further members that aren't given here. A pair of members is compared in the methods that have both. The methods disagree on it if two put it in opposite orders, each by more than any stated margin, and it's otherwise too close to tell if one is within that margin. Signs are counted likewise. A percentage is null where the mean size is within the margin. Agreement between methods doesn't show that they're right.", "quantities": [{"quantity": "shift of the named atom's line from the free molecule's, in eV", "methods_and_checks": ["Plane-wave PAW DFT in VASP 6.6.1, as the difference of total energies with and without a core hole, corrected on a surface for the hole's periodic images. Each functional takes the same structure, which r²SCAN+rVV10 in our DFT code relaxed, mostly from a learned potential's proposal. Each element's binding energies are tied to one measured line, so the functionals' agreement on their size shows little, and it's their changes between members that test them. The runs have a frozen core, and on our test molecules r²SCAN's 2p shifts of Al, Si, P and S were on average 6 to 7% larger than all-electron PySCF's, by up to 0.6 eV, and some metals' were off by as large a share or more. A small shift whose initial- and final-state parts nearly cancel can be off by a larger one. A member with unlike atoms of an element gives the sort that its note names. Unless the quantity names an element, that atom can be of another element from one member to the next, as the one that binds comes first. Outside metals each face has its own zero, its vacuum level, so a change of binding energy between faces includes that of their potentials, and spectra wouldn't show it as it stands. Members can differ in their site and coverage, and their own records have the known errors."], "members": [{"member": "AlMe3", "note": "2p3/2 of Al in AlMe3, bonded to 3 C, and to O of the surface; counted from free AlMe3's Al bonded to 3 C; its sort is unchecked against measurements", "r²SCAN": -1.4, "RPBE": -1.5, "PBEsol": -1.42}, {"member": "GaMe3", "note": "2p3/2 of Ga in GaMe3, bonded to 3 C, and to O of the surface; counted from free GaMe3's Ga bonded to 3 C; its sort is unchecked against measurements", "r²SCAN": -1.46, "RPBE": -1.56, "PBEsol": -1.46}, {"member": "InMe3", "note": "3d5/2 of In in InMe3, bonded to 3 C, and to O of the surface; counted from free InMe3's In bonded to 3 C; its sort is unchecked against measurements", "r²SCAN": -1.82, "RPBE": -1.9, "PBEsol": -1.82}], "agreement": {"margin": 0.1, "all methods": {"on_each_member's_sign": {"agree": 3, "disagree": 0}, "on_each_pair's_order": {"agree": 2, "disagree": 0, "too_close_to_tell": 1}}, "RPBE against r²SCAN": {"on_each_member's_sign": {"agree": 3, "disagree": 0}, "on_each_pair's_order": {"agree": 2, "disagree": 0, "too_close_to_tell": 1}, "mean_difference": -0.0933, "mean_absolute_difference_as_percent_of_the_mean_size": 6.0, "mean_absolute_difference_in_changes_between_members_as_percent_of_their_mean_size": 4.8}, "PBEsol against r²SCAN": {"on_each_member's_sign": {"agree": 3, "disagree": 0}, "on_each_pair's_order": {"agree": 2, "disagree": 0, "too_close_to_tell": 1}, "mean_difference": -0.00667, "mean_absolute_difference_as_percent_of_the_mean_size": 0.4, "mean_absolute_difference_in_changes_between_members_as_percent_of_their_mean_size": 4.8}}}, {"quantity": "C 1s binding energy from the Fermi level, in eV", "methods_and_checks": ["Plane-wave PAW DFT in VASP 6.6.1, as the difference of total energies with and without a core hole, corrected on a surface for the hole's periodic images. Each functional takes the same structure, which r²SCAN+rVV10 in our DFT code relaxed, mostly from a learned potential's proposal. Each element's binding energies are tied to one measured line, so the functionals' agreement on their size shows little, and it's their changes between members that test them. The runs have a frozen core, and on our test molecules r²SCAN's 2p shifts of Al, Si, P and S were on average 6 to 7% larger than all-electron PySCF's, by up to 0.6 eV, and some metals' were off by as large a share or more. A small shift whose initial- and final-state parts nearly cancel can be off by a larger one. A member with unlike atoms of an element gives the sort that its note names. Unless the quantity names an element, that atom can be of another element from one member to the next, as the one that binds comes first. Outside metals each face has its own zero, its vacuum level, so a change of binding energy between faces includes that of their potentials, and spectra wouldn't show it as it stands. Members can differ in their site and coverage, and their own records have the known errors."], "members": [{"member": "AlMe3", "note": "1s of C in AlMe3, bonded to 3 H and Al, and to Mo of the surface; its sort is unchecked against measurements", "r²SCAN": 283.35, "RPBE": 283.41, "PBEsol": 283.44}, {"member": "GaMe3", "note": "1s of C in GaMe3, bonded to 3 H and Ga, and to Mo of the surface; its sort is unchecked against measurements", "r²SCAN": 283.33, "RPBE": 283.39, "PBEsol": 283.43}, {"member": "InMe3", "note": "1s of C in InMe3, bonded to 3 H and In; the mean of 2 at 282.75 and 1 at 282.68 in r²SCAN; its sort is unchecked against measurements", "r²SCAN": 282.72, "RPBE": 282.81, "PBEsol": 282.8}], "agreement": {"margin": 0.1, "all methods": {"on_each_member's_sign": {"agree": 3, "disagree": 0}, "on_each_pair's_order": {"agree": 2, "disagree": 0, "too_close_to_tell": 1}}, "RPBE against r²SCAN": {"on_each_member's_sign": {"agree": 3, "disagree": 0}, "on_each_pair's_order": {"agree": 2, "disagree": 0, "too_close_to_tell": 1}, "mean_difference": 0.07, "mean_absolute_difference_as_percent_of_the_mean_size": 0.0, "mean_absolute_difference_in_changes_between_members_as_percent_of_their_mean_size": 4.8}, "PBEsol against r²SCAN": {"on_each_member's_sign": {"agree": 3, "disagree": 0}, "on_each_pair's_order": {"agree": 2, "disagree": 0, "too_close_to_tell": 1}, "mean_difference": 0.09, "mean_absolute_difference_as_percent_of_the_mean_size": 0.0, "mean_absolute_difference_in_changes_between_members_as_percent_of_their_mean_size": 3.2}}}, {"quantity": "shift from the substrate's own line, of a surface atom that the species has changed, in eV", "methods_and_checks": ["Plane-wave PAW DFT in VASP 6.6.1, as the difference of total energies with and without a core hole, corrected on a surface for the hole's periodic images. Each functional takes the same structure, which r²SCAN+rVV10 in our DFT code relaxed, mostly from a learned potential's proposal. Each element's binding energies are tied to one measured line, so the functionals' agreement on their size shows little, and it's their changes between members that test them. The runs have a frozen core, and on our test molecules r²SCAN's 2p shifts of Al, Si, P and S were on average 6 to 7% larger than all-electron PySCF's, by up to 0.6 eV, and some metals' were off by as large a share or more. A small shift whose initial- and final-state parts nearly cancel can be off by a larger one. A member with unlike atoms of an element gives the sort that its note names. Unless the quantity names an element, that atom can be of another element from one member to the next, as the one that binds comes first. Outside metals each face has its own zero, its vacuum level, so a change of binding energy between faces includes that of their potentials, and spectra wouldn't show it as it stands. Members can differ in their site and coverage, and their own records have the known errors."], "members": [{"member": "AlMe3", "note": "3d5/2 of surface Mo bonded to O and 10 Mo, and to C of the species; its sort is unchecked against measurements", "r²SCAN": 0.28, "RPBE": 0.22, "PBEsol": 0.23}, {"member": "GaMe3", "note": "3d5/2 of surface Mo bonded to H, O and 10 Mo, and to C of the species; its sort is unchecked against measurements", "r²SCAN": 0.29, "RPBE": 0.24, "PBEsol": 0.24}], "agreement": {"margin": 0.1, "all methods": {"on_each_member's_sign": {"agree": 2, "disagree": 0}, "on_each_pair's_order": {"agree": 0, "disagree": 0, "too_close_to_tell": 1}}, "RPBE against r²SCAN": {"on_each_member's_sign": {"agree": 2, "disagree": 0}, "on_each_pair's_order": {"agree": 0, "disagree": 0, "too_close_to_tell": 1}, "mean_difference": -0.055, "mean_absolute_difference_as_percent_of_the_mean_size": 19.3, "mean_absolute_difference_in_changes_between_members_as_percent_of_their_mean_size": null}, "PBEsol against r²SCAN": {"on_each_member's_sign": {"agree": 2, "disagree": 0}, "on_each_pair's_order": {"agree": 0, "disagree": 0, "too_close_to_tell": 1}, "mean_difference": -0.05, "mean_absolute_difference_as_percent_of_the_mean_size": 17.5, "mean_absolute_difference_in_changes_between_members_as_percent_of_their_mean_size": null}}}]}